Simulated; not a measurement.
{"material": "P6/mmm ZrB₂(0001) on Fm-3m CoSi₂(111)", "family": "joints between two conductors", "design": {"substrate": "CoSi2", "film": "ZrB2", "fit": 1}, "method": "One abrupt interface between two stoichiometric slabs in vacuum, at 0 K, with the film strained to the substrate. Indices are on the axes of each space group's standard setting. Each crystal was relaxed beforehand in r²SCAN+rVV10 in VASP. The learned potential PET-MAD ranked its faces and endings, and with D3 chose the arrangement, and but for magnetic metals and some other magnets set the film's thinning and inner displacements and each slab's far face, which DFT holds as they are. r²SCAN+rVV10 in our DFT code (PAW, 480 eV, dipole correction) relaxed up to 6 Å on each side of the interface, and the same atoms of each slab alone, for up to three pairs of endings. The values are those of the pair with the highest work of separation less the cost of its two cuts, which is the potential's less what the bare slabs gain in DFT.", "check_against_measurements": {"summary": "The works were compared with published values for 30 pairs. The 6 pairs of solid elements, whose values rest on estimated surface energies, were 0.27 J/m² off (root mean square), but the 24 of a metal on a carbide, nitride or boride, mostly measured as liquid drops and then raised by 28% (the median by which the solid metals' calculated surface energies exceed their liquids' measured surface tensions), were 1.3 J/m² too high on average, and their differences hardly beat predicting none (1.15 against 1.26 J/m²). The work functions of 41 faces, nearly all of elements, were 0.31 eV off, and 0.11 eV too low on average. Works between other compounds, and the distance, are unchecked. About a fifth of the library was added after this comparison: most of its magnets, ordered alloys and semimetals, every crystal of over 24 atoms, and those with Pr, Nd or a noble gas.", "properties": {"work of separation": {"bar": "missed, with an error in a change of 1.18 J/m², against a bar of 0.45 and 1.44 for predicting no change", "least_change_taken_as_resolved": "1.45 J/m²"}, "contact potential": {"bar": "missed, with an error in a change of 0.41 eV, against a bar of 0.30 and 0.82 for predicting no change", "least_change_taken_as_resolved": "0.45 eV"}}}, "warnings": ["Nothing tests how far the two crystals would react in time, or whether this interface could be grown. Other faces, endings or oxygen contents can give very different values."], "substrate": {"formula": "CoSi2", "space_group": "Fm-3m", "lattice_lengths_A": [5.308, 5.308, 5.308], "face": "(111)", "cells_in_the_ending": 1, "outer_planes_before_relaxing": "Si, Co at 0.8 Å, Si at 1.5 Å", "on_the_relaxed_bare_face": "each element's outermost atom lies at a depth of 0.0 Å for Si and 0.6 Å for Co", "bare_work_function_eV": 5.23}, "film": {"formula": "ZrB2", "space_group": "P6/mmm", "lattice_lengths_A": [3.165, 3.165, 3.547], "face": "(0001)", "cells_in_the_ending": 1, "outer_planes_before_relaxing": "Zr, B₂ at 1.8 Å", "on_the_relaxed_bare_face": "each element's outermost atom lies at a depth of 0.0 Å for Zr and 1.7 Å for B", "note": "The lattice lengths are the unstrained crystal's, and the bare levels the strained film's.", "bare_work_function_eV": 4.67}, "fit": "4 cells of ZrB₂(0001) on 3 of CoSi₂(111), with [2-1-10] along [1-21], in 36.6 Å² and 84 atoms; the film is strained by +2.7% and +2.7% in the plane and −1.2% along its normal", "values": {"work_of_separation_J_per_m2": 4.24, "shortest_distance_across_A": 2.57, "contact_potential_eV": -0.55}, "standard_errors": {}, "definitions": {"work_of_separation_J_per_m2": "The energy to part the interface into two relaxed slabs, with the film still strained.", "shortest_distance_across_A": "The shortest distance between an atom of the substrate and one of the film.", "contact_potential_eV": "The film's work function less the substrate's, on the bare faces that join."}, "search": ["the learned potential PET-MAD, with D3's dispersion, relaxed 32 placings of 2 pairs of endings, and has a work of separation of 4.32 J/m² for this one", "CoSi₂ ends, before relaxing and in one cell of its face, in Si, Co at 0.8 Å, Si at 1.5 Å", "ZrB₂ ends, before relaxing and in one cell of its face, in Zr, B₂ at 1.8 Å"], "other_endings": ["in the same DFT with ZrB₂ ending in B₂, Zr at 1.8 Å, which ranks 0.60 J/m² behind: contact potential +0.90 eV and work of separation 3.65 J/m², with a bare work function of 6.13 eV for ZrB₂ and B–Si nearest across (its joined cell's furthest atom, of Si, moved 0.24 Å)"], "bonding": "shortest distance across 2.57 Å (Zr–Si, the film's atom first); contacts within 1.17 times their covalent radii and 0.7 Å of both atoms' shortest: Zr–Si 16.4 per nm² at 2.57–2.92 Å, Zr–Co 19.1 per nm² at 3.10–3.22 Å", "structure": {"cell_A": [[0.0, 6.501, 0.0], [-5.63, -3.25, 0.0], [0.0, 0.0, 38.4]], "symbols": "Si Co Si Si Co Si Si Co Si Si Co Si Si Co Si Si Co Si Si Co Si Si Co Si Si Co Si Si Co Si Si Co Si Si Co Si B B Zr B B Zr B B Zr B B Zr B B Zr B B Zr B B Zr B B Zr B B Zr B B Zr B B Zr B B Zr B B Zr B B Zr B B Zr B B Zr", "substrate_atoms": 36, "positions_from_the_learned_potential_A": [[-3.76, 2.17, 6.9], [-3.76, -0.0, 7.52], [-1.88, 1.08, 8.29], [-3.76, 0.0, 9.82], [-1.88, 1.08, 10.59], [-3.76, 2.17, 11.36], [-1.88, 1.08, 12.87], [-3.76, 2.21, 13.66], [-3.75, 0.0, 14.19], [-3.76, 2.25, 15.94], [-3.76, -0.02, 16.36], [-2.08, 0.96, 17.32], [-0.01, 2.17, 6.9], [-0.0, -0.0, 7.52], [-3.76, -2.17, 8.29], [-0.0, 0.0, 9.82], [-3.76, -2.17, 10.59], [-0.0, 2.17, 11.36], [-3.76, -2.16, 12.87], [-0.04, 2.14, 13.67], [-0.0, 6.49, 14.48], [-0.1, 2.1, 15.94], [-0.01, 6.48, 16.91], [-3.76, -1.96, 17.32], [-1.88, -1.08, 6.9], [-1.88, 3.25, 7.52], [-0.0, 4.33, 8.29], [-1.88, 3.25, 9.82], [-0.01, 4.33, 10.59], [-1.88, -1.08, 11.36], [-5.63, 1.08, 12.87], [-1.84, 5.39, 13.66], [-1.88, 3.24, 14.48], [-1.8, 5.36, 15.94], [-1.89, 3.23, 16.91], [-5.45, 0.96, 17.32], [-2.82, 4.85, 31.5], [-1.88, 3.23, 31.5], [-3.76, 3.23, 29.92], [-2.82, 4.86, 28.15], [-1.88, 3.23, 28.15], [-3.76, 3.23, 26.41], [-2.82, 4.86, 24.66], [-1.88, 3.23, 24.66], [-3.76, 3.23, 22.92], [-2.83, 4.85, 21.17], [-1.88, 3.23, 21.16], [-3.76, 3.13, 19.47], [-2.82, 1.6, 31.5], [-1.88, -0.02, 31.5], [-3.76, -0.02, 29.92], [-2.82, 1.61, 28.15], [-1.88, -0.02, 28.15], [-3.76, -0.02, 26.41], [-2.82, 1.61, 24.66], [-1.88, -0.02, 24.66], [-3.76, -0.02, 22.92], [-2.81, 1.6, 21.17], [-1.88, -0.0, 21.17], [-3.76, -0.02, 19.48], [-0.01, 6.48, 31.5], [-4.7, 1.61, 31.5], [-0.94, 4.86, 29.92], [-0.0, 6.48, 28.15], [-4.7, 1.61, 28.15], [-0.94, 4.86, 26.41], [-0.0, 6.48, 24.66], [-4.7, 1.61, 24.66], [-0.94, 4.86, 22.92], [-0.01, 6.48, 21.16], [-4.71, 1.6, 21.17], [-1.03, 4.91, 19.47], [-0.01, 3.23, 31.5], [-4.7, -1.64, 31.5], [-0.94, 1.61, 29.92], [-0.0, 3.23, 28.15], [-4.7, -1.64, 28.15], [-0.94, 1.61, 26.41], [-0.0, 3.23, 24.66], [-4.7, -1.64, 24.66], [-0.94, 1.61, 22.92], [-0.01, 3.25, 21.17], [-4.69, -1.65, 21.17], [-0.86, 1.66, 19.47]], "relaxed_positions_A": [[-3.76, 2.17, 6.9], [-3.76, -0.0, 7.52], [-1.88, 1.08, 8.29], [-3.76, 0.0, 9.82], [-1.88, 1.08, 10.59], [-3.76, 2.17, 11.36], [-1.89, 1.08, 12.88], [-3.77, 2.2, 13.66], [-3.76, 0.0, 14.23], [-3.77, 2.24, 15.94], [-3.77, -0.0, 16.42], [-2.08, 0.98, 17.35], [-0.01, 2.17, 6.9], [-0.0, -0.0, 7.52], [-3.76, -2.17, 8.29], [-0.0, 0.0, 9.82], [-3.76, -2.17, 10.59], [-0.0, 2.17, 11.36], [-3.76, -2.16, 12.88], [-0.04, 2.15, 13.66], [-0.01, 6.5, 14.48], [-0.09, 2.13, 15.94], [-0.02, 6.5, 16.93], [-3.78, -1.96, 17.35], [-1.88, -1.08, 6.9], [-1.88, 3.25, 7.52], [-0.0, 4.33, 8.29], [-1.88, 3.25, 9.82], [-0.01, 4.33, 10.59], [-1.88, -1.08, 11.36], [-5.63, 1.08, 12.87], [-1.85, 5.4, 13.66], [-1.89, 3.25, 14.48], [-1.83, 5.38, 15.94], [-1.9, 3.25, 16.93], [-5.47, 0.98, 17.35], [-2.83, 4.86, 31.56], [-1.89, 3.24, 31.57], [-3.77, 3.24, 29.98], [-2.83, 4.86, 28.21], [-1.89, 3.24, 28.21], [-3.76, 3.24, 26.47], [-2.83, 4.86, 24.72], [-1.89, 3.24, 24.72], [-3.76, 3.24, 22.97], [-2.84, 4.86, 21.22], [-1.89, 3.24, 21.21], [-3.76, 3.18, 19.54], [-2.83, 1.61, 31.56], [-1.89, -0.01, 31.57], [-3.77, -0.01, 29.98], [-2.83, 1.61, 28.21], [-1.89, -0.01, 28.21], [-3.76, -0.01, 26.47], [-2.83, 1.61, 24.72], [-1.89, -0.01, 24.72], [-3.76, -0.01, 22.98], [-2.82, 1.61, 21.22], [-1.89, 0.0, 21.22], [-3.77, -0.01, 19.51], [-0.01, 6.49, 31.56], [-4.7, 1.61, 31.57], [-0.95, 4.86, 29.98], [-0.01, 6.49, 28.21], [-4.7, 1.61, 28.21], [-0.95, 4.86, 26.47], [-0.01, 6.49, 24.72], [-4.7, 1.61, 24.72], [-0.95, 4.86, 22.97], [-0.01, 6.49, 21.21], [-4.71, 1.6, 21.22], [-1.0, 4.89, 19.54], [-0.01, 3.24, 31.56], [-4.7, -1.64, 31.57], [-0.95, 1.61, 29.98], [-0.01, 3.24, 28.21], [-4.7, -1.64, 28.21], [-0.95, 1.61, 26.47], [-0.01, 3.24, 24.72], [-4.7, -1.64, 24.72], [-0.95, 1.61, 22.97], [-0.01, 3.25, 21.22], [-4.69, -1.64, 21.22], [-0.9, 1.64, 19.54]], "largest_force_eV_per_A": 0.019}, "run_times": ["structure search with the learned potential PET-MAD and D3 (84 atoms): 168 s on 16 vCPUs (AMD EPYC).", "r²SCAN+rVV10 relaxation of a slab in our DFT code, 5 runs (36 to 84 atoms): 32 to 282 s each on 16 vCPUs (AMD EPYC, Intel Xeon).", "r²SCAN+rVV10 single point of a slab in our DFT code, 5 runs (36 to 84 atoms): 15 to 274 s each on 16 vCPUs (AMD EPYC, Intel Xeon)."]}